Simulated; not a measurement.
{"formula": "Bi6O5F8", "space_group": "P1", "property": "refractive index and optical absorption", "method": {"name": "r²SCAN by independent particles, moved to HSE06's gap, without excitons, local fields, phonons or spin–orbit coupling", "program": "dft", "known_error": "In our tests on 54 crystals with direct gaps over 1.2 eV, it missed the refractive index measured below the gap by 3% on average, while Abbe numbers were about a quarter too high, and absorption near the edge was often only half the measured."}, "notes": ["If p, d or f levels of Bi form a band edge, spin–orbit coupling mixes them, which can brighten a weak or forbidden transition, though not one that parity forbids, and can shrink the spread between polarisations.", "The onsets share the error of HSE06's gap. In our tests on 56 compounds of Tl, Pb or Bi, HSE06 without spin–orbit coupling missed the measured gap by 0.5 eV on average, and was usually too wide.", "Coordinates of k are in the reciprocal axes of the conventional cell.", "The remaining notes are on the crystal's structure and ground state.", "With spin–orbit coupling a gap in r²SCAN is usually too narrow, so it needn't be nearer the real one than the gap without."], "caution": "Some of these results are doubtful; see the notes after them.", "values": {"refractive_index_at_long_wavelengths": 2.07, "electronic_permittivity": 4.27, "refractive_index_at_589_nm": 2.12, "refractive_index_at_589_nm_by_polarisation": {"nearly perpendicular to the ac plane": 2.07, "at 22° from a": 2.14, "at 23° from c": 2.15}, "birefringence_at_long_wavelengths": 0.069, "birefringence_at_589_nm": 0.077, "abbe_number": 27, "onset_of_direct_absorption_at_1_per_μm_eV": 4.51, "onset_above_band_gap_eV": 0.34, "onset_of_direct_absorption_at_10_per_μm_eV": 5.26, "direct_absorption_at_589_nm_per_μm": 0, "efficiency_of_an_ideal_solar_cell_0.5_μm_thick_by_direct_absorption_percent": 0.0}, "structure": {"cell": {"a": 3.994, "b": 5.836, "c": 12.158, "alpha": 90.26, "beta": 90.33, "gamma": 90.32}, "sites": [["Bi", "1a", 0, 0, 0], ["Bi", "1a", -0.0636, 0.002, 0.6902], ["Bi", "1a", 0.5147, 0.4517, 0.5007], ["Bi", "1a", 0.5077, 0.412, 0.1665], ["Bi", "1a", 0.4955, 0.4334, 0.8347], ["Bi", "1a", 1.0057, 0.9844, 0.3213], ["O", "1a", 0.0182, 0.2196, 0.8494], ["O", "1a", 0.5117, 0.1954, 0.325], ["O", "1a", 0.5072, 0.1957, 0.0124], ["O", "1a", 0.5336, 0.2704, 0.6702], ["O", "1a", 1.0076, 0.2017, 0.1637], ["F", "1a", 0.0292, 0.6223, 0.7544], ["F", "1a", 0.5211, 0.7909, 0.5968], ["F", "1a", 0.5111, 0.7077, 0.3413], ["F", "1a", 0.4891, 0.6874, 0.0109], ["F", "1a", 0.5526, 0.9042, 0.8131], ["F", "1a", 1.013, 0.6329, 0.4815], ["F", "1a", 1.0054, 0.1807, 0.5001], ["F", "1a", 1.0035, 0.7191, 0.1786]], "relaxed_in": "r²SCAN", "starting_structure": "a calculated one from the Materials Project"}, "ground_state": {"method": "r²SCAN", "program": "dft", "energy_above_hull_meV_per_atom": 44, "magnetic_order": "none"}, "notes_on_the_results": {"notes": ["Every transition is moved up by 0.78 eV, which makes the least direct gap 4.24 eV, as in HSE06. The band gap in HSE06 is 4.16 eV, and without phonons nothing is absorbed between the two.", "The transition across r²SCAN's least direct gap, at the zone-boundary point k = (0, 0.5, 0), is forbidden or nearly so: its Kane energy 2|p|²/m is under 0.01 eV. The first transition at that point whose mean Kane energy is 1 eV or more lies 1.62 eV higher.", "Some polarisation reaches 1 per μm at 4.42 eV, and at 4.85 eV all of them do, a spread of 0.44 eV. The first polarisation lies at 12° from b and the last along a, 86° apart.", "Up to 11 eV, the mean ε₂, smoothed by 0.1 eV, has peaks of 6.6 at 6.2 eV and 6.9 at 8.6 eV.", "Spin–orbit coupling, which is left out, narrows the least direct gap by 0.55 eV, and may move the onsets by as much.", "The remaining notes are on the crystal's structure and ground state.", "The crystal's relaxation moved far from the starting structure.", "Another structure of this formula, one from the Materials Project in space group P2_1/c, lies 10 meV per atom below the crystal.", "Without spin–orbit coupling, a wide gap in r²SCAN of an oxide of Bi is typically within about 10% of the measured edge of absorption."]}, "run_times": {"this_property": ["HSE06 single point with band energies (19 atoms, 24 k-points, bands at 5 k-points): 64 s on 16 vCPUs (Intel Xeon).", "r²SCAN single point with independent-particle optics (19 atoms, 60 k-points, 30-point k-mesh for the optics, 148 bands, k·p interpolation between the k-points): 51 s on 16 vCPUs (Intel Xeon).", "r²SCAN single point with independent-particle optics (19 atoms, 60 k-points, 1 k-point for the optics, 31 empty bands): 12 s on 16 vCPUs (AMD EPYC).", "Together these used 34 vCPU-minutes."]}}